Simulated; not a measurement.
{"formula": "Tl2AgSn3S8", "space_group": "R3m", "property": "plasma frequency and Fermi velocity", "method": {"name": "r²SCAN+rVV10", "program": "The DFT code and BoltzTraP2 26.3.1", "known_error": "In our tests on 28 metals, its plasma frequencies missed the measured ones by 13% in the median and were mostly too high, most of all in the magnets Fe and FeSn, at 1.7 and 2.6 times the measured."}, "notes": ["BoltzTraP2 interpolated the bands from 165 irreducible k-points. The sums over the Fermi surface are at 300 K, without spin–orbit coupling. The plasma frequency is Drude's, unscreened. All electrons are taken to have one mean free path λ, which isn't calculated. Correlations that make electrons heavier are left out.", "These are the figures of the magnetic order that is given, and can change much with that order.", "The remaining notes are on the crystal's structure and ground state.", "r²SCAN+rVV10 can give a metal moments that are too large, or that the real one lacks, and can choose the wrong order."], "caution": "The crystal's structure or ground state is in some doubt; see the notes after the results.", "structure": {"cell": {"a": 7.422, "c": 23.864}, "sites": [["Tl", "3a", 0, 0, 0], ["Tl", "3a", 0, 0, 0.3557], ["Ag", "3a", 0, 0, 0.503], ["Sn", "9b", 0.1636, 0.8364, 0.833], ["S", "3a", 0, 0, 0.2252], ["S", "3a", 0, 0, 0.7692], ["S", "9b", 0.1611, 0.8389, 0.1063], ["S", "9b", 0.1716, 0.8284, 0.5604]], "relaxed_in": "r²SCAN+rVV10", "starting_structure": "a calculated one from the Alexandria database"}, "values": {"plasma_frequency_eV": 0.73, "rms_fermi_velocity_1e5_m_per_s": 1.35, "resistivity_times_mean_free_path_1e-16_ohm_m2": 160, "lowest_plasma_frequency_eV": 0.72, "highest_plasma_frequency_eV": 0.74, "resistivity_times_mean_free_path_along_best_axis_1e-16_ohm_m2": 132, "resistivity_times_mean_free_path_along_worst_axis_1e-16_ohm_m2": 179, "spin_polarisation_of_current_percent": -100}, "ground_state": {"method": "r²SCAN+rVV10", "program": "dft", "energy_above_hull_meV_per_atom": 66, "magnetic_order": "ferromagnetic"}, "notes_on_the_results": {"notes": ["The plasma frequency is 0.72 eV in the ab plane and 0.74 along c, with a root mean square of 0.73.", "The resistivity times λ is 179 × 10⁻¹⁶ Ω m² in the ab plane and 132 along c, with a harmonic mean of 160.", "The mean plasma frequency is 0.03 eV for the majority spin and 0.73 eV for the minority spin, which add in squares. In these sums the two spins have 0.00 and 0.30 states per eV and atom. With one relaxation time, the current's spin polarisation is 100%, in favour of the minority spin.", "The remaining notes are on the crystal's structure and ground state.", "The Ag ions lie on a symmetry axis and, by a rough count from the net moment, may have their d level partly filled. Uniform strains that split it led to no clearly lower state, but no run started from a Jahn–Teller distortion that alternates from ion to ion. So r²SCAN+rVV10 could have missed a gap that needs such a distortion, or an order of the orbitals or charges.", "The ground state's Fermi level lies about 0.3 eV below a gap of about 0.4 eV, with 1 hole between them for every 14 atoms."]}, "run_times": {"this_property": ["r²SCAN+rVV10 single point with band energies, 5 runs (14 atoms, 400 k-points, spin-polarised): from 53 s (bands at 72 k-points) to 3.5 min (bands at 320 k-points) on 16 vCPUs (Intel Xeon), summing to 9.1 min.", "BoltzTraP2, band interpolation and Boltzmann transport, 3 runs (14 atoms, 4 bands): from 3 s (28 irreducible k-points) to 3 s (165 irreducible k-points) on 4 vCPUs (AMD EPYC), summing to 9 s.", "Together these used 2.4 vCPU-hours."]}}